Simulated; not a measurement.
{"formula": "LaHf2Sn", "space_group": "Cmcm", "property": "magnetic moments under pressure", "method": {"name": "r²SCAN, from cells of slightly less and more volume with the shape and atoms relaxed, at 0 K", "program": "dft", "known_error": "In our tests of r²SCAN on three strongly magnetic metals, the net moment's fall with pressure was within 12% of the measured one in two of them, but three times too small in YFe₂, and in 29 crystals whose d ln m/d ln V was 1 or more, another meta-GGA found no magnetic order in half, and typically differed by a factor of two in the rest."}, "notes": ["The values leave out spin–orbit coupling.", "The remaining notes are on the crystal's structure and ground state.", "r²SCAN can give a metal moments that are too large, or that the real one lacks, and can choose the wrong order."], "caution": "The crystal's structure or ground state is in some doubt; see the notes after the results.", "structure": {"cell": {"a": 4.476, "b": 21.922, "c": 4.475}, "sites": [["La", "4c", 0, 0.1919, 0.25], ["Hf", "4c", 0, 0.5481, 0.25], ["Hf", "4c", 0, 0.9529, 0.25], ["Sn", "4c", 0, 0.352, 0.25]], "relaxed_in": "r²SCAN", "starting_structure": "a guess, made by putting other elements into another crystal's structure, and relaxing or resizing it with learned potentials"}, "values": {"log_moment_slope_with_log_volume": -0.26, "hydrostatic_bulk_modulus_GPa": 74.2}, "ground_state": {"method": "r²SCAN", "program": "dft", "energy_above_hull_meV_per_atom": 0, "magnetic_order": "antiferromagnetic", "kind_of_order_is_decided_in_this_method": false}, "notes_on_the_results": {"notes": ["With 2% less and more volume (steps of 0.02 in ln V), and the shape and atoms relaxed, in the same magnetic order, the pressure changes by +1.55 and −1.42 GPa, which is a bulk modulus of 74.2 GPa. Each 1% of volume changes a by 0.34%, b by 0.33% and c by 0.33%.", "The integral of the spin density's size, which is 0.18 μB per atom, changes by +0.47% when squeezed and by −0.57% when stretched, so d ln m/d ln V is −0.26.", "The remaining notes are on the crystal's structure and ground state.", "The magnetic order is undecided, since the lowest states are too close to rank with confidence."]}, "run_times": {"this_property": ["r²SCAN relaxation in a fixed cell, 6 runs (16 atoms, 216 k-points, spin-polarised): from 79 s (2 steps) to 5.2 min (4 steps) on 16 vCPUs (Intel Xeon), summing to 16 min."]}}